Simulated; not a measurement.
{"formula": "PdGaF5", "space_group": "Immm", "property": "Bader charges", "method": {"name": "r²SCAN, with Bader's analysis of the density", "program": "our DFT code", "known_error": "In our tests on over 100 crystals, our DFT code's and VASP's mean charges of an element differed by 0.01 e in the median, and by about 0.3 e at most, in perchlorates, where our DFT code's match a calculation with all the electrons."}, "notes": ["Sites are numbered by element in the order of the structure's list, and are given only where an element's atoms differ by 0.05 e or more.", "A Bader charge is not an oxidation state: in a salt it's usually smaller, and in an alloy it also counts how the atoms share the space.", "Our own script averages the atoms' charges, and gives any maximum of the density on a bond between two like atoms of a non-metal or metalloid to those atoms.", "The remaining notes are on the crystal's structure and ground state.", "r²SCAN can choose the wrong magnetic order, or give one to a crystal that really has none."], "caution": "The crystal's structure or ground state is in some doubt; see the notes after the results.", "structure": {"cell": {"a": 3.723, "b": 6.388, "c": 7.919}, "sites": [["Pd", "2a", 0, 0, 0], ["Ga", "2c", 0.5, 0.5, 0], ["F", "2d", 0.5, 0, 0.5], ["F", "4h", 0, 0.3008, 0.5], ["F", "4i", 0, 0, 0.2663]], "relaxed_in": "r²SCAN", "starting_structure": "a calculated one from the Alexandria database"}, "values": {"mean_charges_e": {"Pd": 1.4, "Ga": 2.24, "F": -0.73}, "charges_of_unlike_sites_e": {"F1": -0.77, "F2": -0.71, "F3": -0.73}, "mean_basin_volumes_Å3": {"Pd": 15.6, "Ga": 6.3, "F": 14.4}}, "ground_state": {"method": "r²SCAN", "program": "our DFT code", "energy_above_hull_meV_per_atom": 54, "magnetic_order": "antiferromagnetic"}, "notes_on_the_results": {"notes": ["The remaining notes are on the crystal's structure and ground state.", "Without a U, the gap in r²SCAN of a compound with moments on an open d shell can be several times too narrow."]}, "run_times": {"this_property": ["Our DFT code, r²SCAN single point with Bader charges (14 atoms, 243 k-points, spin-polarised): 15 s on 16 vCPUs (AMD EPYC)."]}}